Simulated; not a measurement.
{"formula": "ZrSe2S", "space_group": "P2_1/m", "property": "band gap", "method": {"name": "HSE06, without phonons or spin–orbit coupling, but for the values that name the coupling", "program": "dft", "known_error": "In our tests on 150 semiconductors to which it gave 1 to 4 eV, HSE06 missed the measured gap by 0.3 eV on average, and was up to about 1 eV too narrow in ionic ones."}, "notes": ["HSE06's band edges were sought on its k-mesh, at points where the ground state's bands lie at or near their edges, and where its own levels pointed to a narrower gap. So a place that symmetry doesn't fix is usually taken from those bands, and is only rough.", "Coordinates of k are in the reciprocal axes of the conventional cell."], "values": {"band_gap_eV": 1.28, "gap_type": "indirect", "valence_top_at": "near k = (0.06, 0, 0.19)", "conduction_bottom_at": "zone-boundary point k = (0.5, 0, 0)", "least_direct_gap_eV": 1.39, "least_direct_gap_at": "zone-boundary point k = (0.5, 0, 0)", "band_gap_with_spin_orbit_eV": 1.24}, "structure": {"cell": {"a": 5.288, "b": 3.709, "c": 9.36, "beta": 97.61}, "sites": [["Zr", "2e", 0.2167, 0.25, 0.3536], ["Se", "2e", 0.0512, 0.25, 0.8226], ["Se", "2e", 0.6108, 0.25, 0.8305], ["S", "2e", 0.7375, 0.25, 0.4497]], "relaxed_in": "r²SCAN+rVV10", "starting_structure": "a calculated one from the Open Quantum Materials Database"}, "ground_state": {"method": "r²SCAN+rVV10", "program": "dft", "energy_above_hull_meV_per_atom": 0, "band_gap_eV": 0.79, "magnetic_order": "none"}, "notes_on_the_results": {"notes": ["The gap with spin–orbit coupling is HSE06's, less the 0.04 eV that the coupling takes from the gap in r²SCAN on this structure."]}, "run_times": {"this_property": ["HSE06 single point with band energies (8 atoms, 80 k-points, bands at 5 k-points): 21 s on 16 vCPUs (AMD EPYC).", "r²SCAN single point, 2 runs (8 atoms): 6 s (48 k-points) and 12 s (210 k-points) on 4 vCPUs (Intel Xeon).", "r²SCAN single point with band energies, 3 runs (8 atoms, 48 k-points): from 5 s (bands at 10 k-points) to 11 s (bands at 114 k-points) on 4 vCPUs (AMD EPYC), summing to 22 s.", "r²SCAN+SOC single point with band energies (8 atoms, 48 k-points, with a search for the band edges over many further k-points): 13 s on 16 vCPUs (AMD EPYC).", "Together these used 12 vCPU-minutes.", "Of these, the runs added for a study of the band edges with spin–orbit coupling (methods run: r²SCAN, r²SCAN+SOC) used 6.1 vCPU-minutes.", "A calculation may also rest on runs that weren't added for it."]}}